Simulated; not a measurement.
{"material": "amorphous SiO₂/largely crystalline HfO₂ with an oxide layer of 75% Sn and 25% Al", "family": "dipole layers between amorphous silica and largely crystalline hafnia", "design": {"dopant": "Sn", "codopant": "Al", "share": 25}, "added_cations_1e14_per_cm2": {"Al": 1.81, "Sn": 5.44}, "method": "Learned potentials made this structure. NEP89 quenched the two films, and PET-MAD relaxed them, and then, with every mass set to 25 u, melted the middle of the stack at 5000 K, held it at 3200 K for 4.5 ps, cooled it to 1400 K in 9 ps and then to 100 K, and relaxed it. r²SCAN at 500 eV (PAW, Γ point, dipole correction) then relaxed it for up to 12 steps, towards 0.12 eV/Å. Atoms tagged 0 stayed where the potentials put them, and those tagged 2 moved as one body. The undoped stacks' and crystalline oxides' values were calculated beforehand in the DFT code, with the same PAW files. A threshold shift is the vacuum step of a blank, which is the same stack with a layer of HfO₂, less this stack's.", "check_against_measurements": "This method missed its check: for six elements, differences between mean shifts were 0.32 V off, where 0.25 was allowed and predicting no change gives 0.44. That supports a large change's direction, and not its size. The other quantities are unchecked. Measured with Al alone, in other stacks: +40 mV for each 10¹⁴/cm² (Suarez-Segovia et al., IEEE Electron Device Letters), and +0.12 V for 0.56 nm of its oxide (Zheng et al., IEEE Transactions on Electron Devices, 2022). No measured shift was compared for Sn.", "limits": "There is no silicon channel, gate metal or fixed charge, and the layer was put at the interface by hand. The potentials have no explicit long-range electrostatics. PET-MAD's energies favour large dipoles more than r²SCAN's do, so it probably exaggerates differences between layers. The slab's free faces can set its gap. The melt's height is fixed by an assumed volume for each oxide, which the added thickness mostly repeats.", "note": "This is one small glass. Its step scatters from glass to glass by 0.6 to 1.2 V, depending on the layer, so only the mean of many is a prediction. A state's shares are as the DFT code divides it among the atoms, and another division would give other shares.", "zero_of_the_shifts": "The blank only adds HfO₂ to HfO₂, which should shift nothing, yet its vacuum step lies 0.26 ± 0.05 V from that of the stack with no layer, for an unknown cause. So the zero of these shifts is unsure by about that much, and those from the blank were mostly more negative than the measured ones.", "threshold_shift_of_all_cells_V": {"mean": 0.015, "standard_error": 0.067, "cells": 117, "mean_from_the_stack_with_no_layer": 0.282}, "r2SCAN": {"vacuum_step_hafnia_less_silica_eV": -1.624, "slab_gap_eV": 2.963, "highest_filled_state_shares": {"O": 0.96, "Si": 0.0, "Hf": 0.01, "Sn": 0.02, "Al": 0.01}, "lowest_empty_state_shares": {"O": 0.58, "Si": 0.02, "Hf": 0.04, "Sn": 0.36, "Al": 0.0}, "threshold_shift_V": 0.08, "largest_force_left_eV_per_angstrom": 0.09, "dopants": {"Al": {"effective_coordination_number": 4.46, "oxygen_bond_angstrom": 1.831, "share_of_its_oxygens_on_Si": 0.0, "share_of_its_oxygens_on_Hf": 0.8}, "Sn": {"effective_coordination_number": 4.99, "oxygen_bond_angstrom": 2.029, "share_of_its_oxygens_on_Si": 0.26, "share_of_its_oxygens_on_Hf": 0.74}}, "Si_O_Si_bridges": 44, "oxygens_on_one_Si": 8, "O_O_bonds": 0}, "structure_from_the_learned_potentials": {"cell_angstrom": [10.5, 10.5, 29.0], "elements": "O Si Si Si O O O Si O O O O O O O Si O O Si Si O O Si O O Si O O Si O Si O Si O Si O O O Si O O O O O Si Si O O O Si O O O O Si O O Si O O O O O Si O Si O Si Si Si O O O O O Hf O Hf O O Hf Hf Hf Hf Hf O O O Hf O O O O Hf O Hf O O O O O O O O O O O O O Hf O Hf Hf O Hf Hf O O O O Hf Hf O O O Hf O O Hf O Hf Hf Hf O O O Hf O O O O Hf O O O O Sn O O Sn Al O O Sn O Sn Sn O O O O O O O O Al Sn", "tags": "11101010011010101100010010001110100001111110111101101010100001010011101011112111111121212122222122121222122212212221111121112221112222112212212111111111111111111111111", "positions_angstrom": [[0.646, 8.626, 12.905], [7.538, 9.392, 10.192], [1.351, 7.46, 12.012], [6.634, 8.382, 7.362], [4.394, 2.041, 13.522], [3.826, 2.789, 8.677], [3.004, 0.267, 18.003], [9.465, 2.589, 8.13], [0.504, 2.255, 7.666], [6.785, 2.971, 10.388], [0.848, 7.611, 10.493], [0.215, 10.23, 7.623], [2.956, 7.665, 12.055], [9.564, 5.928, 5.942], [5.253, 7.523, 13.19], [0.152, 10.073, 5.988], [2.178, 3.775, 13.984], [8.599, 6.539, 13.097], [8.408, 1.641, 5.693], [4.251, 2.934, 7.137], [5.741, 6.997, 7.364], [4.878, 10.066, 12.449], [5.97, 5.375, 7.285], [7.142, 5.053, 6.221], [3.192, 8.736, 14.409], [5.689, 0.572, 5.955], [8.088, 7.968, 6.819], [10.138, 7.206, 8.253], [1.535, 1.678, 11.234], [6.866, 5.434, 11.35], [6.193, 4.451, 10.282], [8.391, 1.663, 7.328], [3.836, 2.969, 10.263], [6.766, 9.087, 8.804], [2.854, 0.858, 6.001], [1.548, 0.157, 5.329], [4.211, 0.313, 5.285], [1.24, 0.846, 9.868], [9.906, 7.596, 9.787], [9.662, 3.394, 14.212], [4.613, 4.336, 10.627], [9.097, 8.981, 10.005], [2.32, 3.03, 10.823], [4.683, 4.481, 6.838], [7.94, 1.916, 10.655], [5.996, 8.942, 12.859], [7.397, 0.474, 10.313], [9.226, 2.297, 9.704], [3.076, 2.492, 6.076], [1.733, 5.332, 14.023], [9.0, 6.434, 10.412], [6.43, 4.784, 8.721], [8.572, 6.615, 16.347], [9.149, 4.119, 7.733], [3.682, 7.466, 13.496], [2.651, 0.53, 7.611], [4.818, 2.791, 16.291], [9.586, 7.378, 6.719], [9.504, 0.503, 5.294], [8.792, 3.213, 5.294], [6.974, 1.133, 5.104], [4.455, 1.618, 10.914], [6.045, 9.573, 6.449], [4.132, 0.976, 12.37], [5.433, 1.809, 6.992], [8.686, 4.574, 6.239], [2.43, 0.696, 12.27], [9.524, 2.948, 12.65], [8.418, 5.73, 11.72], [1.196, 0.878, 8.245], [0.316, 2.145, 12.13], [10.424, 8.464, 5.822], [3.242, 2.738, 18.388], [7.273, 4.622, 14.839], [2.783, 0.545, 15.166], [9.038, 5.587, 14.755], [10.189, 1.319, 22.081], [3.28, 4.146, 19.817], [4.912, 7.99, 20.073], [8.664, 0.027, 19.83], [3.318, 9.327, 16.427], [10.249, 4.323, 19.82], [8.646, 6.854, 18.287], [6.751, 9.426, 19.752], [6.689, 5.098, 23.469], [0.02, 5.977, 18.497], [4.94, 9.05, 23.834], [4.99, 5.33, 19.989], [4.94, 7.682, 22.363], [4.906, 7.868, 16.472], [3.184, 3.847, 21.883], [6.688, 6.565, 22.075], [10.192, 3.847, 21.886], [10.188, 5.096, 23.472], [3.187, 1.318, 22.078], [4.9, 1.375, 18.258], [4.936, 3.8, 23.834], [1.441, 9.046, 23.835], [8.481, 7.968, 20.222], [10.188, 6.566, 22.079], [6.273, 5.354, 17.763], [1.441, 3.799, 23.846], [1.438, 0.989, 23.896], [8.438, 0.993, 23.895], [1.407, 7.934, 20.193], [8.435, 6.244, 23.893], [6.696, 3.845, 21.886], [4.94, 0.991, 23.888], [4.999, 2.72, 20.224], [4.939, 2.432, 22.362], [6.696, 9.095, 21.88], [8.453, 1.635, 18.502], [1.438, 7.681, 22.36], [1.438, 6.243, 23.893], [8.439, 7.683, 22.361], [1.454, 1.722, 18.454], [6.598, 2.839, 18.218], [6.708, 9.37, 14.218], [3.113, 5.699, 18.337], [1.455, 2.732, 20.242], [10.189, 10.343, 23.466], [3.091, 9.441, 19.741], [0.54, 5.592, 15.078], [4.834, 10.492, 19.807], [3.19, 6.567, 22.079], [6.691, 10.346, 23.465], [10.191, 9.095, 21.879], [6.787, 0.432, 18.388], [6.599, 4.158, 19.788], [8.35, 5.251, 19.575], [1.438, 2.434, 22.37], [8.441, 2.436, 22.367], [3.188, 10.342, 23.465], [8.444, 3.801, 23.844], [10.223, 2.962, 18.389], [8.354, 2.752, 20.216], [3.188, 5.095, 23.47], [6.692, 1.317, 22.075], [8.315, 1.96, 12.235], [4.94, 6.243, 23.896], [8.442, 9.049, 23.836], [4.849, 6.799, 18.344], [3.188, 9.094, 21.878], [2.971, 8.163, 18.169], [9.996, 8.469, 18.081], [9.246, 4.336, 11.881], [1.425, 9.961, 14.108], [10.315, 0.554, 14.542], [6.932, 8.725, 11.54], [6.558, 9.122, 16.182], [10.065, 9.57, 16.667], [8.344, 2.482, 16.518], [1.155, 9.149, 16.002], [6.573, 3.791, 16.401], [3.143, 6.151, 14.275], [3.214, 2.497, 15.09], [10.204, 9.266, 19.88], [6.833, 8.116, 18.187], [5.069, 10.45, 16.63], [1.56, 5.24, 20.233], [1.28, 0.03, 19.78], [10.235, 0.703, 17.464], [1.125, 5.947, 12.605], [8.39, 9.677, 16.302], [1.5, 2.534, 16.41], [1.645, 6.561, 18.982], [10.153, 2.107, 15.73]]}, "structure_after_r2SCAN": {"cell_angstrom": [10.5, 10.5, 29.0], "elements": "O Si Si Si O O O Si O O O O O O O Si O O Si Si O O Si O O Si O O Si O Si O Si O Si O O O Si O O O O O Si Si O O O Si O O O O Si O O Si O O O O O Si O Si O Si Si Si O O O O O Hf O Hf O O Hf Hf Hf Hf Hf O O O Hf O O O O Hf O Hf O O O O O O O O O O O O O Hf O Hf Hf O Hf Hf O O O O Hf Hf O O O Hf O O Hf O Hf Hf Hf O O O Hf O O O O Hf O O O O Sn O O Sn Al O O Sn O Sn Sn O O O O O O O O Al Sn", "tags": "11101010011010101100010010001110100001111110111101101010100001010011101011112111111121212122222122121222122212212221111121112221112222112212212111111111111111111111111", "positions_angstrom": [[0.737, 8.64, 12.965], [7.576, 9.349, 10.176], [1.38, 7.441, 12.068], [6.634, 8.382, 7.362], [4.548, 2.043, 13.397], [3.826, 2.789, 8.677], [3.248, 0.394, 17.915], [9.465, 2.589, 8.13], [0.504, 2.255, 7.666], [6.802, 2.886, 10.279], [0.823, 7.545, 10.564], [0.215, 10.23, 7.623], [2.992, 7.608, 12.065], [9.564, 5.928, 5.942], [5.329, 7.459, 13.152], [0.152, 10.073, 5.988], [2.321, 3.756, 13.915], [8.743, 6.499, 13.018], [8.408, 1.641, 5.693], [4.251, 2.934, 7.137], [5.741, 6.997, 7.364], [4.993, 10.015, 12.438], [5.97, 5.375, 7.285], [7.142, 5.053, 6.221], [3.351, 8.745, 14.375], [5.689, 0.572, 5.955], [8.088, 7.968, 6.819], [10.138, 7.206, 8.253], [1.597, 1.603, 11.24], [6.957, 5.282, 11.38], [6.234, 4.382, 10.27], [8.391, 1.663, 7.328], [3.878, 2.912, 10.261], [6.766, 9.087, 8.804], [2.854, 0.858, 6.001], [1.548, 0.157, 5.329], [4.211, 0.313, 5.285], [1.272, 0.804, 9.868], [9.916, 7.57, 9.788], [9.811, 3.428, 14.128], [4.669, 4.255, 10.67], [9.14, 8.973, 9.988], [2.376, 2.963, 10.866], [4.683, 4.481, 6.838], [7.973, 1.883, 10.648], [6.097, 8.862, 12.822], [7.449, 0.417, 10.411], [9.262, 2.252, 9.7], [3.076, 2.492, 6.076], [1.843, 5.298, 14.071], [8.956, 6.414, 10.338], [6.43, 4.784, 8.721], [8.763, 6.742, 16.281], [9.149, 4.119, 7.733], [3.767, 7.438, 13.484], [2.651, 0.53, 7.611], [5.062, 2.853, 16.176], [9.586, 7.378, 6.719], [9.504, 0.503, 5.294], [8.792, 3.213, 5.294], [6.974, 1.133, 5.104], [4.487, 1.516, 10.829], [6.045, 9.573, 6.449], [4.246, 0.918, 12.313], [5.433, 1.809, 6.992], [8.686, 4.574, 6.239], [2.525, 0.626, 12.271], [9.623, 2.949, 12.582], [8.505, 5.66, 11.666], [1.196, 0.878, 8.245], [0.367, 2.012, 12.157], [10.424, 8.464, 5.822], [3.536, 2.868, 18.354], [7.444, 4.726, 14.788], [3.008, 0.591, 15.09], [9.209, 5.653, 14.721], [10.458, 1.6, 22.028], [3.551, 4.341, 19.755], [5.17, 8.235, 20.016], [8.925, 0.276, 19.813], [3.53, 9.409, 16.38], [10.537, 4.585, 19.751], [8.972, 7.102, 18.204], [7.012, 9.616, 19.685], [6.958, 5.38, 23.416], [0.324, 6.237, 18.421], [5.21, 9.332, 23.78], [5.268, 5.582, 19.965], [5.21, 7.964, 22.31], [5.115, 7.975, 16.436], [3.454, 4.129, 21.83], [6.958, 6.847, 22.022], [10.462, 4.129, 21.833], [10.458, 5.378, 23.419], [3.456, 1.6, 22.025], [5.165, 1.48, 18.108], [5.206, 4.082, 23.781], [1.711, 9.328, 23.782], [8.746, 8.22, 20.157], [10.457, 6.848, 22.026], [6.419, 5.447, 17.687], [1.71, 4.081, 23.793], [1.708, 1.271, 23.843], [8.708, 1.274, 23.842], [1.657, 8.185, 20.15], [8.705, 6.526, 23.84], [6.965, 4.127, 21.833], [5.209, 1.272, 23.835], [5.27, 3.003, 20.206], [5.209, 2.713, 22.309], [6.966, 9.376, 21.827], [8.704, 1.85, 18.482], [1.708, 7.963, 22.307], [1.707, 6.525, 23.84], [8.709, 7.965, 22.308], [1.724, 1.92, 18.418], [6.827, 2.983, 18.175], [6.876, 9.277, 14.145], [3.389, 5.838, 18.263], [1.734, 2.995, 20.178], [10.458, 10.625, 23.413], [3.362, 9.646, 19.692], [0.687, 5.475, 15.186], [5.092, 10.717, 19.729], [3.46, 6.849, 22.026], [6.961, 10.628, 23.412], [10.46, 9.377, 21.826], [7.07, 0.586, 18.298], [6.853, 4.368, 19.727], [8.614, 5.491, 19.453], [1.708, 2.716, 22.316], [8.71, 2.717, 22.314], [3.458, 10.624, 23.412], [8.714, 4.083, 23.791], [10.509, 3.192, 18.343], [8.606, 3.01, 20.158], [3.457, 5.377, 23.417], [6.962, 1.599, 22.022], [8.346, 2.032, 12.224], [5.21, 6.525, 23.843], [8.712, 9.331, 23.783], [5.106, 6.943, 18.318], [3.458, 9.376, 21.825], [3.184, 8.281, 18.168], [10.229, 8.758, 18.009], [9.424, 4.314, 11.755], [1.616, 9.988, 14.086], [10.53, 0.544, 14.755], [6.982, 8.608, 11.484], [6.788, 9.18, 16.119], [10.291, 9.832, 16.52], [8.606, 2.705, 16.497], [1.4, 9.217, 16.0], [6.779, 3.91, 16.365], [3.234, 6.145, 14.306], [3.445, 2.534, 14.998], [10.469, 9.52, 19.819], [7.073, 8.263, 18.132], [5.319, 10.536, 16.552], [1.846, 5.495, 20.168], [1.556, 0.271, 19.743], [10.451, 0.914, 17.438], [1.15, 5.949, 12.713], [8.595, 9.78, 16.197], [1.777, 2.633, 16.346], [1.96, 6.814, 18.908], [10.406, 2.285, 15.708]]}, "run_times": ["melt and quench of 2 cells with the learned potential PET-MAD, 64 runs (167 atoms): 3,048 to 6,376 s each on 4 vCPUs (AMD EPYC, Intel Xeon).", "r²SCAN relaxation, 128 runs (167 atoms): 121 to 1,069 s each on 16 vCPUs (AMD EPYC, Intel Xeon).", "HSE06 single point, 2 runs (167 atoms): 649 to 962 s each on 16 vCPUs (Intel Xeon)."]}